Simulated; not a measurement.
{"defect": "a dangling bond on Ge, backed by three O", "passivant": "OH", "place": "5.1 Å into the amorphous GeO₂ from interface 1, Ge(001) under nitrided GeO₂", "stack": "nitrided GeO₂ on Ge(001)", "series": ["one dangling bond's passivants (at H110, a dangling bond on Ge, backed by three O) in a stack of nitrided GeO₂ on Ge(001), by the passivant"], "model": "The clean cell has 193 atoms and is 11.4 × 11.4 Å in the plane. It repeats 17 Å of Ge and 11 Å of amorphous GeO₂, with no vacuum. In the plane the Ge has r²SCAN's lattice constant (a = 5.677 Å). The film is one small, fully bonded network of about 3.6 g/cm³, which stands in for the glass. It has five N atoms near interface 1 and three near interface 2, but its band edges and permittivity are taken as the pure oxide's. The channel's atoms with one, two and three bonds to O or N number 1, 7 and 0 at interface 1, and 4, 3 and 1 at interface 2. The cell is one of 48 networks that were annealed by switching bonds under a model of springs, with four H atoms on chosen sorts of site. The learned potential PET-MAD relaxed the lowest, and r²SCAN chose among eight for a low energy, a clean gap, a small field in the channel and a usual density. The cell was aged until 47 anneals and pushes with PET-MAD proposed nothing that r²SCAN put 0.01 eV lower. r²SCAN then relaxed its atoms and its period. A real interface has many local structures, and this is only one.", "method": "Plane-wave PAW DFT in our DFT code, with waves that fade out about a cutoff of 510 eV and end at 561, the one k-point (¼, ¼, ¼) and 0.01 eV of Gaussian smearing. The meta-GGA r²SCAN and the screened hybrid HSE06 each relaxed all the atoms, at a fixed lattice. The learned potential PET-MAD, which knows no charge, relaxed 11 starts of the bare defect and 50 with the passivant, and proposed their forms. Rough neutral single points, and then the relaxed states' orbitals, suggested which charges could be stable with the Fermi level between about -1.6 and 1.8 eV on HSE06's scale below. No charge past ±4 was tried, nor past ±2 in a cell that differs from the clean one only by an O atom or an added H. r²SCAN relaxed the likeliest forms, and any that were built by rule, with the charge +1, 0 or −1 when bare and 0 with the passivant. In each charge that the passivated one held, it also relaxed any new form among the lowest two that another learned potential found from those forms and 32 or more distortions. For the passivated defect that search had two rounds, whose starts and forms are counted together, repeats included. The second had more and other distortions, and handed up to twice as many forms to r²SCAN. HSE06 relaxed the lowest of them, and further starts. Each charge's lowest state was then solved again with a free spin and a search for lower electronic states. A charge counts only if it stays at the defect, and its periodic images are removed by this study's own solution of Komsa and Pasquarello's model for layered dielectrics. The single points are only of the charges that HSE06 holds. So small a cell can't show a shallow level. A layer's band edges are calculated apart, in the same functional on a k-mesh, and lined up by the potential at its inner atoms. They are the bulk material's, and lack a thin layer's confinement, though a monolayer's are those of the lone sheet. A crystal's have r²SCAN's shift from spin–orbit coupling, which nothing else has, and a glass's lie in the tails of its bands. No energy has vibrations or temperature.", "known_errors": "Against 10 measured activation energies of H₂'s reaction with dangling bonds and of the H's loss, with zero-point terms, HSE06 was 0.35 eV off on average (16% of their size). That missed our marks, but beat predicting no change between like cases. The others' mean misses were: HISS 0.36 eV (17%), r²SCAN 0.39 eV (18%). At the Si and Ge of a channel, its barriers counted from H₂ in the gas were on average 0.33 eV too low (21%), and its energies to free an H atom 0.48 eV too high (18%). Some of the measured barriers count from H₂ dissolved in the oxide, which could move that first error by 0.1 eV (6%) either way. Those are all in Si, SiGe, SiC or SiO₂, and no other material's, passivant's or step's energy was checked. r²SCAN's anharmonic X–H stretches were on average 2.6% from 12 measured ones, some of them on free surfaces. That failed our check, as it did no better between like cases than predicting no change. Against 10 measured levels of dangling bonds at Si and SiC under SiO₂, HSE06 was 0.58 eV off on average (28% of the gap). That failed our check, as it did no better between like cases than predicting no change. On Si its +1/0 levels were on average 0.31 eV too low (28%), and its 0/−1 levels 0.13 eV too high (12%). On SiC those of a C adatom over a second-layer C, which may not be the measured centre, were 2.01 eV too high (62%). Against 46 measured levels of main-group defects in bulk crystals, placed in the middle of such stacks' channels, HSE06 gave a value for 43, and was 0.13 eV off on average (7% of the gap). That missed our marks, but beat predicting no change between like cases. Against 24 measured levels of transition metals placed likewise, HSE06 was 0.18 eV off on average (13% of the gap). That passed our check. Against 9 measured levels in insulators, which are less surely assigned, HSE06 gave a value for 7, and was 0.54 eV off on average (8% of the insulator's calculated gap), mostly too low. That missed our marks, but beat predicting no change between like cases. Against 36 measured valence offsets at insulators, HSE06 was 0.73 eV off on average (36% of their size), mostly too low. That missed our marks, but beat predicting no change between like cases. HSE06's isotropic hyperfine couplings were a median of 22% from 9 measured ones. That missed our marks, but beat predicting no change between like cases. A 4×4 k-mesh moved r²SCAN's formation energies of seven defects by up to 0.03 eV (about 1%) in a stack on Si that is 12 Å wide, and a Si vacancy's by 0.18 eV (about 5%) in one of 11 Å. The search for forms had one round unless the method says two, and it can miss a lower one, above all in a glass. After one round, a harder search put some charge over 0.1 eV lower in r²SCAN in 18 of 70 random defects, by 0.55 eV on average (19% of those formation energies) and up to 1.3. After two, a third round did so in 8 of 50 others, by 0.47 eV on average (23% of those formation energies) and up to 1.0. A state with fewer than two unpaired electrons had our DFT code's light search for lower electronic states, and its standard one lowered none of 180 such states. In 139 defects, VASP's r²SCAN levels on the same structures differed by 0.02 eV on average (0.8% of the first layer's HSE06 gap). In 73 cases drawn at random, a wider search from another seed found a passivated form over 0.1 eV lower in r²SCAN for 21, by up to 3.44 eV (74% of its binding energy). In 69 cases, VASP's r²SCAN binding energy on the same structures differed by 0.03 eV on average (0.5%).", "notes": ["The stack was built round an H atom at this site, so a larger passivant may have less room than one that was there as the insulator grew.", "In each charge the search preferred forms in which the passivant stays as a cap on that atom. One with other bonds can be lower.", "Where a charge has rebonded, that goes into its binding and reaction energies too.", "Bare: In HSE06's charge +1 every held start rebonded, so that the defect left the site at which it was made, or spread into the glass. A level to a charge that stayed includes that rearrangement, which needn't be undone when the carrier returns.", "Bare: The defect may have further levels in its own layer's wider gap, since a charge whose orbital lies in the bands of Ge can't be kept on it here.", "With the passivant: No other charge was run, as no form had an orbital at the defect that could take one in that range. This cell can't show a shallow level.", "With the passivant: The defect may have further levels in its own layer's wider gap, since a charge whose orbital lies in the bands of Ge can't be kept on it here."], "conventions": "Edges, levels and orbitals count from each functional's own valence edge of Ge, where that layer comes nearest to the bare defect. A built-in field makes that edge vary with depth, which moves any energy that changes the charge. A binding energy is what it takes to remove the passivant, and a reaction energy is negative where passivation gives energy off. An energy at an edge or at mid-gap has the Fermi level there in Ge, and each defect in its lowest held charge. Atoms keep their numbers in the clean stack, added ones follow those, and z runs across the layers. Each near atom is at its periodic image nearest the defect, so a bond may cross the cell's edge. An IAO charge is an atom's charge in our DFT code's intrinsic atomic orbitals.", "band_edges_eV": {"HSE06": {"Ge": {"valence": 0.0, "conduction": 0.67}, "amorphous GeO₂": {"valence": -3.43, "conduction": 1.76}}, "HISS": {"Ge": {"valence": 0.0, "conduction": 0.93}, "amorphous GeO₂": {"valence": -3.93, "conduction": 2.35}}, "TASK": {"Ge": {"valence": 0.0, "conduction": 0.73}, "amorphous GeO₂": {"valence": -3.02, "conduction": 2.21}}, "r²SCAN": {"Ge": {"valence": 0.0, "conduction": 0.26}, "amorphous GeO₂": {"valence": -2.74, "conduction": 1.2}}, "G₀W₀ from HSE06, in the bulk crystal, on HSE06's scale, with no like correction to the defect's levels": {"known_error": "G₀W₀'s edges aren't shown to be better than the hybrids'.", "Ge": {"valence": -0.51, "conduction": 0.27}}}, "binding_energy_eV": {"against a free OH radical": {"with both in charge 0": {"HSE06": 4.44, "HISS": 4.57, "r²SCAN": 4.51}, "at the valence edge": {"HSE06": 4.06, "HISS": 4.15, "r²SCAN": 4.38}, "at mid-gap": {"HSE06": 4.39, "HISS": 4.57, "r²SCAN": 4.51}, "at the conduction edge": {"HSE06": 4.2, "HISS": 4.35, "r²SCAN": 4.4}}}, "reaction_energy_at_mid-gap_eV": {"exchanging atoms with O₂ molecules and H₂ molecules": {"HSE06": -4.0, "HISS": -4.34, "r²SCAN": -4.06}, "from H₂O, giving off 1/2 H₂": {"HSE06": -1.39, "HISS": -1.58, "r²SCAN": -1.57}}, "effect on the gap of Ge": {"bare, it has a deep level in the gap, with a charge that has rebonded; with the passivant, it is neutral across the gap": ["HSE06", "HISS", "r²SCAN"]}, "lowest_held_charges_as_the_Fermi_level_rises_through_that_gap": {"bare": {"HSE06": ["+1", "0", "−1"], "HISS": ["+1", "0", "−1"], "TASK": ["0", "−1"], "r²SCAN": ["+1", "0", "−1"]}, "passivated": {"HSE06": ["0"], "HISS": ["0"], "r²SCAN": ["0"]}}, "charge_transition_levels_eV": {"bare": {"+1/0": {"HSE06": 0.38, "HISS": 0.42, "TASK": -0.07, "r²SCAN": 0.14}, "0/−1": {"HSE06": 0.42, "HISS": 0.71, "TASK": 0.28, "r²SCAN": 0.15}}, "passivated": "No deep level was found."}, "agreement_of_the_functionals": {"spread_of_the_binding_energy_at_mid-gap": "0.18 eV, or 4% of HSE06's binding energy", "all_give_the_reaction_with_the_elements_one_sign": true, "all_give_one_effect_on_the_gap": true}, "bare_at_mid-gap_in_HSE06": [{"charge": "+1", "net_spin_moment_mu_B": 0, "atoms": [{"atom": "Ge109", "bonds_angstrom": {"O158": 1.722, "O155": 1.739, "O162": 1.767, "O143": 1.768}, "bond_angles_degrees": [100.0, 106.6, 108.2, 110.3, 114.9, 115.3], "iao_charge": 1.66, "iao_charge_in_the_clean_stack": 1.38}, {"atom": "Ge116", "bonds_angstrom": {"O143": 1.737, "N102": 1.849, "N101": 1.872, "O146": 1.911}, "bond_angles_degrees": [92.5, 102.7, 104.0, 105.7, 112.2, 134.9], "iao_charge": 1.43, "iao_charge_in_the_clean_stack": 1.47}, {"atom": "O162", "bonds_angstrom": {"Ge109": 1.767, "Ge126": 1.782}, "bond_angles_degrees": [151.0], "iao_charge": -0.84, "iao_charge_in_the_clean_stack": -0.81}], "new_bonds_angstrom": {"Ge109–O162": 1.77, "Ge116–O146": 1.91}, "broken_bonds_angstrom": {"Ge116–O162": 2.75}, "largest_move_of_a_host_atom_angstrom": {"within 5 Å": 1.52, "beyond": 1.25}, "included_correction_for_periodic_images_eV": 0.02}], "passivated_in_HSE06": [{"charge": "0", "net_spin_moment_mu_B": 0, "atoms": [{"atom": "O194", "bonds_angstrom": {"H195": 0.969, "Ge109": 1.745}, "bond_angles_degrees": [108.4], "iao_charge": -0.8}, {"atom": "H195", "bonds_angstrom": {"O194": 0.969}, "iao_charge": 0.4}, {"atom": "Ge109", "bonds_angstrom": {"O143": 1.729, "O158": 1.744, "O194": 1.745, "O155": 1.759}, "bond_angles_degrees": [102.7, 108.4, 108.6, 109.7, 111.7, 115.8], "iao_charge": 1.65, "iao_charge_in_the_clean_stack": 1.38}], "new_bonds_angstrom": {"Ge109–O194": 1.74, "O194–H195": 0.97}, "largest_move_of_a_host_atom_angstrom": {"within 5 Å": 0.13, "beyond": 0.04}, "included_correction_for_periodic_images_eV": 0.0, "near_atoms_angstrom": {"O194": [-0.56, -0.12, -0.03], "H195": [-0.46, 0.35, 0.81], "Ge109": [1.01, -0.23, -0.79], "O155": [2.04, 1.04, -0.13], "O144": [0.61, 1.14, 2.26], "O158": [1.84, -1.76, -0.6], "O143": [0.84, -0.1, -2.5], "Ge136": [2.27, 1.17, 1.59], "O164": [-0.66, -3.01, -0.21], "O192": [-0.99, 2.02, -2.36], "Ge121": [1.06, -3.22, -0.09], "O151": [-1.46, -2.01, 2.51], "Ge130": [-1.88, -2.86, 1.03], "O142": [-2.25, -0.53, -2.91], "Ge127": [-2.46, 1.13, -2.55], "O156": [-3.51, 1.23, -1.18], "O190": [-3.32, -2.11, 0.37], "Ge119": [-0.01, 2.06, 3.63], "Ge116": [2.03, 0.4, -3.67], "O169": [-3.41, 2.03, 1.43], "O162": [3.64, -0.02, -3.1]}}], "hydrogen's_vibrations_in_r²SCAN": {"charge": "0", "stretches_with_only_that_bond's_atoms_moving_per_cm": [{"bond": "O194–H195", "length_angstrom": 0.973, "with_H": {"harmonic": 3621, "anharmonic_fundamental": 3414}, "with_D": {"harmonic": 2636, "anharmonic_fundamental": 2526}}]}, "higher_forms_with_the_passivant": {"charge 0": {"r²SCAN": [{"eV_higher": 0.06, "net_spin_moment_mu_B": 0, "new_bonds_angstrom": {"Ge109–O194": 1.75, "O194–H195": 0.97}}]}}, "run_times": ["r²SCAN relaxation in our DFT code, 5 runs (192 to 193 atoms): 110 to 1,097 s each on 16 vCPUs (AMD EPYC, Intel Xeon).", "search of the defect's forms with the learned potential PET-MAD, 3 runs (192 to 194 atoms): 134 to 250 s each on 16 vCPUs (Intel Xeon).", "r²SCAN single point with a search for lower states in our DFT code, 4 runs (192 to 193 atoms): 179 to 800 s each on 16 vCPUs (AMD EPYC, Intel Xeon).", "r²SCAN rough single points on the proposed forms in our DFT code, 3 runs (192 to 194 atoms): 34 to 216 s each on 16 vCPUs (AMD EPYC, Intel Xeon).", "HSE06 relaxation in our DFT code, 4 runs (192 to 193 atoms): 240 to 2,107 s each on 32 vCPUs (AMD EPYC, Intel Xeon).", "HSE06 single point with a search for lower states in our DFT code, 5 runs (192 to 194 atoms): 41 to 82 s each on one H100.", "HISS single point with a search for lower states in our DFT code, 5 runs (192 to 194 atoms): 56 to 98 s each on one H100.", "TASK single point with a search for lower states in our DFT code, 4 runs (192 to 193 atoms): 161 to 617 s each on 16 vCPUs (AMD EPYC, AMD EPYC 9755, AMD EPYC 9R45, Intel Xeon 6975P-C).", "r²SCAN relaxation in our DFT code, 6 runs (193 to 194 atoms): 11 to 18 s each on one H100.", "relaxations with a learned potential, and not DFT, 2 runs (194 atoms): 5 s each on one shared H100.", "r²SCAN single point with a search for lower states in our DFT code (194 atoms): 14 s on one H100.", "HSE06 relaxation in our DFT code (194 atoms): 17 s on one H100.", "r²SCAN displacements of hydrogen in our DFT code (194 atoms): 995 s on 16 vCPUs (Intel Xeon)."]}